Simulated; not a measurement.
{"formula": "MoO3", "space_group": "P2_1/c", "property": "dielectric response", "method": {"name": "r²SCAN perturbation theory, at 0 K", "program": "dft", "known_error": "In our tests against measurements, in r²SCAN, electronic permittivities over 5, in transition metals' compounds, were typically 16% too high (12 crystals), and static ones over 40 were from 6 to 130% too high, the largest worst (8, mostly measured at room temperature)."}, "notes": ["The indices and the reflectance, at normal incidence, hold well below the gap and above the vibrations, and the polarisability is by Clausius and Mossotti's relation. A single permittivity is a mean over directions, and the single index and the reflectance follow from the mean electronic permittivity. The principal indices are listed lowest first, and the birefringence is their spread.", "Tensors have x along a and y in the plane of a and b, and a Born tensor is that of the atom at its site's listed position, with a row for each direction of the field. An element's sites are numbered in the structure's order.", "The listed frequencies are harmonic, at Γ and transverse, with each degenerate set given once. Stability away from Γ wasn't calculated.", "The remaining notes are on the crystal's structure and ground state.", "A crystal with this formula and space group has been made, but this one began from another, predicted structure, and needn't have the same arrangement of atoms.", "The gap in r²SCAN is typically 20 to 30% too narrow, by our tests."], "structure": {"cell": {"a": 5.53, "b": 5.484, "c": 7.183, "beta": 91.26}, "sites": [["Mo", "4e", 0.2437, 0.1665, 0.2411], ["O", "4e", 0.0238, 0.505, 0.2846], ["O", "4e", 0.2537, 0.1884, 0.5033], ["O", "4e", 0.4597, 0.5574, 0.7151]], "relaxed_in": "r²SCAN", "starting_structure": "a guess, made by putting other elements into another crystal's structure, and relaxing or resizing it with learned potentials"}, "values": {"static_permittivity": 49.3, "electronic_permittivity": 5.28, "ionic_permittivity": 44.0, "refractive_index": 2.3, "principal_refractive_indices": [2.067, 2.229, 2.571], "birefringence": 0.505, "reflectance_below_the_gap": 0.155, "electronic_polarisability_Å3_per_formula_unit": 7.64, "static_permittivity_tensor": [[10.6, 0, -2.8], [0, 9.77, 0], [-2.8, 0, 128]], "electronic_permittivity_tensor": [[4.98, 0, -0.09], [0, 4.27, 0], [-0.09, 0, 6.61]], "born_charges_e": [{"site": "Mo", "mean": 7.56, "tensor": [[7.15, -0.48, -0.17], [0.32, 5.52, 0.48], [-0.19, -1.43, 10.0]]}, {"site": "O1", "mean": -2.14, "tensor": [[-3.22, 1.84, -0.07], [1.62, -2.05, 0.07], [-0.02, -0.04, -1.15]]}, {"site": "O2", "mean": -3.26, "tensor": [[-0.87, 0.06, 0.17], [0.03, -1.22, -0.89], [0.15, -1.82, -7.69]]}, {"site": "O3", "mean": -2.15, "tensor": [[-3.06, -2.12, 0.07], [-1.7, -2.25, 0.08], [0.05, 0.01, -1.15]]}], "infrared_active_frequencies_cm-1": [76, 149, 199, 228, 264, 275, 277, 295, 300, 329, 351, 358, 371, 410, 438, 547, 767, 839, 905, 943, 1014], "permittivity_that_each_adds": [0.74, 37.6, 0.01, 0.08, 0.06, 0.14, 0.12, 0.51, 0.0, 0.04, 0.26, 0.25, 0.36, 0.01, 0.11, 2.24, 1.03, 0.47, 0.02, 0.0, 0.0], "other_optical_frequencies_cm-1": [63, 68, 85, 96, 128, 178, 180, 214, 232, 296, 296, 316, 335, 345, 397, 415, 429, 487, 495, 755, 764, 856, 910, 1031], "highest_polar_longitudinal_frequency_cm-1": 1016}, "measured": ["Measured on MoO3 (Pnma): electronic permittivity 5.7.", "Measured on MoO3 (Pnma): electronic permittivity 5.31.", "Measured on MoO3 (Pnma): highest zone-centre phonon 996 cm⁻¹ (298 K, b_u Mo-O1 stretch, infrared spectroscopy).", "Measured on MoO3 (α, orthorhombic, Pnma): highest zone-centre phonon 995 cm⁻¹ (powder, Raman-active modes only, Raman scattering).", "Measured on MoO3 (Pnma): refractive index 2.3.", "Measured on MoO3 (phase not stated): static permittivity 12 (77 K, at 10 kHz).", "Measured on MoO3 (Pnma): static permittivity 35 (298 K)."], "ground_state": {"method": "r²SCAN", "program": "dft", "energy_above_hull_meV_per_atom": 0, "magnetic_order": "none"}, "notes_on_the_results": {"notes": ["Of the 44.0 that the ions add to the mean permittivity, 37.6 comes from the vibration at 149 cm⁻¹ (kinetic energy 61% O and 39% Mo). The lowest vibration that adds 0.1 or more is at 76 cm⁻¹ (91% O), and adds 0.74. The polar vibrations' mean frequency, weighted by what each adds and taken over inverse squares, is 154 cm⁻¹.", "The lowest optical vibration's kinetic energy is 77% O and 23% Mo, and the highest one's 97% O.", "The structure's symmetry forbids piezoelectricity."]}, "run_times": {"this_property": ["r²SCAN DFPT Γ-point phonons, permittivity and Born charges with their ground state (16 atoms, 72 k-points, further k-points of its own for the field's response): 47 s on 16 vCPUs (AMD EPYC).", "r²SCAN DFPT Γ-point phonons with their ground state (16 atoms, 280 k-points): 75 s on 16 vCPUs (AMD EPYC).", "Together these used 33 vCPU-minutes."]}}